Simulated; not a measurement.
{"formula": "SrLaAuSn", "space_group": "F-43m", "property": "Mössbauer parameters", "of": {"nucleus": "197Au"}, "method": {"name": "r²SCAN", "program": "dft", "known_error": "In our tests on ten salts, and no alloy, its splittings missed the measured ones by 0.4 mm/s on average, and by as much where they were small."}, "notes": ["The parameters are for atoms at rest. They are calculated with harder PAW data than usual. Velocities are for the γ ray of 77.3 keV.", "The line was fitted to shifts from −1.47 to +2.45 mm/s, so one outside that range may be further off.", "The values leave out spin–orbit coupling."], "caution": "The crystal's structure or ground state is in some doubt; see the notes after the results.", "structure": {"cell": {"a": 7.819}, "sites": [["Sr", "4a", 0, 0, 0], ["La", "4b", 0.5, 0.5, 0.5], ["Au", "4c", 0.25, 0.25, 0.25], ["Sn", "4d", 0.75, 0.75, 0.75]], "relaxed_in": "r²SCAN", "starting_structure": "a calculated one from the Alexandria database"}, "values": {"sites": {"Au": {"isomer_shift_mm_per_s": null, "quadrupole_splitting_mm_per_s": 0}}}, "ground_state": {"method": "r²SCAN", "program": "dft", "energy_above_hull_meV_per_atom": 51, "magnetic_order": "none"}, "notes_on_the_results": {"notes": ["At Au the isomer shift comes out as +6.67 mm/s.", "By Löwdin's projections, Au's d orbitals hold 9.71 electrons. These counts move charge from anions to cations, so they compare only between sites with like neighbours, and to about 0.03 electron.", "The isomer shift is against a source in Pt, from the density at the nucleus by a straight line that is fitted to the measured shifts of 12 sites. It misses those by nearly a fifth of their range, so the shift isn't given as a value.", "The remaining notes are on the crystal's structure and ground state.", "The ground state's bands, in r²SCAN, touch or overlap only slightly, and that functional can close a real gap."]}, "run_times": {"this_property": ["r²SCAN single point with electric field gradients (4 atoms, 7×7×7 k-mesh, 800 eV cutoff): 14 s on 4 vCPUs (AMD EPYC).", "r²SCAN single point (4 atoms, 7×7×7 k-mesh): 7 s on 4 vCPUs (AMD EPYC).", "Together these used 84 vCPU-seconds."]}}